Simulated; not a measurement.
{"formula": "KEu2I5", "space_group": "P2_1/c", "property": "magnetic ground state among collinear orders", "method": {"name": "r²SCAN+rVV10", "program": "dft", "known_error": "On compounds whose moments are Eu's in our tests, it told rightly whether a magnet has a net moment or is an antiferromagnet in 40 of 65, gave a net moment to 25 of the 51 antiferromagnets, and gave moments to all 6 that have no magnetic order. Its competing phases and elements may have used any of our builds. Put on one zero, their energies agreed within 0.13 meV per atom in nine of ten, but about one magnetic run in fifty ended in another state."}, "notes": ["The moments are spins alone, and a site's is that within a sphere whose radius is about 0.4 of its atom's shortest bond.", "A label such as Eu1 counts that element's sites, in the structure's order.", "The values with spin–orbit coupling rest on a further run, with no atom moved and the spins started along c. All the others leave it out.", "r²SCAN can make the volume of a compound of divalent Eu 5% too small.", "r²SCAN puts europium's filled 4f states too high, so the real gap may be much wider than r²SCAN's.", "With spin–orbit coupling a gap in r²SCAN+rVV10 is usually too narrow, so it needn't be nearer the real one than the gap without."], "caution": "Some of these results are doubtful; see the notes after them.", "structure": {"cell": {"a": 9.832, "b": 8.87, "c": 14.114, "beta": 89.97}, "sites": [["K", "4e", 0.0055, 0.0461, 0.1709], ["Eu", "4e", 0.2494, 0.5768, 0.0057], ["Eu", "4e", 0.4972, 0.5267, 0.32], ["I", "4e", 0.0407, 0.1744, 0.4119], ["I", "4e", 0.2652, 0.6901, 0.7817], ["I", "4e", 0.2762, 0.1662, 0.6824], ["I", "4e", 0.2783, 0.5401, 0.5019], ["I", "4e", 0.4578, 0.1634, 0.402]], "relaxed_in": "r²SCAN+rVV10", "starting_structure": "a calculated one from the Materials Project"}, "values": {"magnetic_order": "ferromagnetic", "kind_of_order_is_decided_in_this_method": false, "net_moment_μB_per_formula_unit": 14.0, "magnetisation_T": 0.53, "site_moments_μB": {"Eu1": 6.93, "Eu2": 6.96, "I5": -0.03}, "with_spin_orbit": {"sizes_of_spin_moments_μB": {"Eu": 6.92}, "net_spin_moment_μB_per_formula_unit": 13.96}, "without_it_on_the_same_k_points": {"sizes_of_spin_moments_μB": {"Eu": 6.95}, "net_spin_moment_μB_per_formula_unit": 14.0}, "list_of_orders": [{"order": "parallel spins", "energy_meV_per_magnetic_atom": 0}, {"order": "spins opposed in none of the Eu2–Eu2 pairs at 4.86 Å, none of the Eu1–Eu2 pairs at 5.02 Å, all of the Eu1–Eu1 pairs at 5.09 Å and none of the Eu1–Eu2 pairs at 6.44 Å", "energy_meV_per_magnetic_atom": 0.3}, {"order": "spins opposed in half of the Eu2–Eu2 pairs at 4.86 Å, 1/4 of the Eu1–Eu2 pairs at 5.02 Å, none of the Eu1–Eu1 pairs at 5.09 Å and 1/4 of the Eu1–Eu2 pairs at 6.44 Å", "energy_meV_per_magnetic_atom": 0.8}, {"order": "spins opposed in none of the Eu2–Eu2 pairs at 4.86 Å, all of the Eu1–Eu2 pairs at 5.02 Å, none of the Eu1–Eu1 pairs at 5.09 Å and all of the Eu1–Eu2 pairs at 6.44 Å", "energy_meV_per_magnetic_atom": 1.6}]}, "ground_state": {"method": "r²SCAN+rVV10", "program": "dft", "energy_above_hull_meV_per_atom": 0}, "notes_on_the_results": {"notes": ["By their coarse meshes of k-points, the list's energies can be several meV off.", "The magnetic order is undecided, since the lowest states are too close to rank with confidence. One of them has opposed spins and no net moment, and the values are for another. The pairs that I bridges at over 140° are Eu–I–Eu at 6.44 Å (145°).", "This is the lowest state found from 49 collinear starts. The list's distances and energies, per Eu, are from rougher runs with fewer k-points, on the structure relaxed from parallel spins. With the full k-points, and relaxed only where that promised a gain, the best other state lies 0.3 meV per Eu higher. The gap depends on the order: in r²SCAN+rVV10 and on the same k-points, another state, with opposed spins and no net moment, has a gap that is 0.06 eV wider. In the rougher runs, an opposed order at +2.1 meV per Eu has a gap in r²SCAN+rVV10 that is 0.16 eV wider than parallel spins'. The list leaves out further states, from +0.8 up.", "The ground state's band edges weren't searched for again with spin–orbit coupling, so its gap with that may be too wide."]}}